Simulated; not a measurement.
{"formula": "CaIrO3", "space_group": "Cmcm", "property": "surface energy and work function", "of": {"face": "(0 0 1)", "terminations": ["CaO, with O at 1.46 Å beneath it as cut", "O, with Ir at 0.37 Å beneath it as cut"]}, "method": {"name": "r²SCAN on a slab", "program": "dft", "known_error": "In our r²SCAN tests on four faces of Fe and Ni, work functions were 0.25 to 1.0 eV too low, and Fe's mean surface energy matched measurement; other magnets' are untested."}, "notes": ["The slab was started in the crystal's magnetic order, and no other was tried at the face.", "The surface stress is rough: in our test on one face of a metal, it went from 0.8 to 1.9 N/m with the mesh and the thickness.", "The moments are sizes, for each element's outermost atoms, however deep those lie. Each is within a sphere whose radius is about 0.4 of its atom's shortest bond, so a change in that bond at the face changes the value by that alone.", "The cut breaks 19.4 Ca–O (2.47 to 2.52 Å) and 6.5 Ir–O (1.98 Å) bonds per nm², for the two new faces together.", "The slab's two sides differ, so its energy and stress are their means, and any pair of numbers is in the order of the terminations.", "The slab is bare and stoichiometric. A learned potential (PET-OMat) chose its cut and starting positions, from which r²SCAN relaxed it, with its middle held. A reconstruction may have been missed, and no other thickness was tried.", "The values leave out spin–orbit coupling.", "The remaining notes are on the crystal's structure and ground state.", "Without a U, r²SCAN can turn an insulating oxide or halide with moments into a metal.", "The magnetic orders were compared without spin–orbit coupling, which is strong on Ir, and can change which is lowest.", "r²SCAN can give a metal moments that are too large, or that the real one lacks, and can choose the wrong order."], "caution": "The crystal's structure or ground state is in some doubt; see the notes after the results.", "values": {"mean_surface_energy_J_per_m2": 1.69, "work_function_eV": [3.17, 5.36], "mean_tensile_surface_stress_averaged_over_directions_N_per_m": -0.4, "outer_atoms_move_out_from_slab_middle_A": [{"Ca": -0.27, "O": 0.02}, {"O": -0.01}], "moment_within_spheres_of_topmost_atoms_μB": [{"Ir": 0.45}, {"Ir": 0.39}], "their_moment_within_spheres_in_the_crystal_μB": [{"Ir": 0.41}, {"Ir": 0.41}]}, "structure": {"cell": {"a": 3.17, "b": 9.777, "c": 7.288}, "sites": [["Ca", "4c", 0, 0.2483, 0.25], ["Ir", "4a", 0, 0, 0], ["O", "4c", 0, 0.9217, 0.25], ["O", "8f", 0, 0.3745, 0.5506]], "relaxed_in": "r²SCAN", "starting_structure": "a measured one from the Crystallography Open Database", "slab": {"atoms": 20, "thickness_A": 14.6, "surface_cell": {"a": 3.17, "b": 5.14, "gamma": 72.0}}}, "ground_state": {"method": "r²SCAN", "program": "dft", "energy_above_hull_meV_per_atom": 0, "magnetic_order": "antiferromagnetic", "kind_of_order_is_decided_in_this_method": false}, "notes_on_the_results": {"notes": ["The remaining notes are on the crystal's structure and ground state.", "Learned potentials relaxed some other structures of this formula and put them higher, and DFT didn't calculate them, so one may still be lower.", "The magnetic order is undecided, since the lowest states are too close to rank with confidence.", "Spin–orbit coupling takes the ground state's density of states at the Fermi level from 0.24 to 0.34 per eV per atom."]}, "run_times": {"this_property": ["The learned potential PET-OMat, first guess at the structure, which DFT may not use (20 atoms): 8 s on 4 vCPUs (AMD EPYC).", "The learned potential PET-OMat, screening and relaxations of candidate slabs, 6 runs: from 9 s (at most 96 atoms) to 3.3 min (at most 155 atoms, 6 faces) on 16 vCPUs, summing to 9.7 min.", "r²SCAN relaxation in a fixed cell, 3 runs (spin-polarised, cell with vacuum): from 8.0 min (20 atoms, 144 k-points, 6 steps) to 3.3 h (140 atoms, 12 k-points, 6 steps) on 16 vCPUs, summing to 4.3 h.", "r²SCAN single point, 5 runs (spin-polarised): from 2.6 min (20 atoms, 990 k-points) to 84 min (80 atoms, 54 k-points, cell with vacuum) on 16 vCPUs, summing to 99 min.", "r²SCAN single point (140 atoms, 24 k-points, spin-polarised, cell with vacuum): 29 min on 32 vCPUs (AMD EPYC).", "Together these used 113 vCPU-hours.", "These runs were for 3 cuts of its faces together."]}}